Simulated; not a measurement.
{"formula": "(NH4)2S2O5", "space_group": "Pnma", "property": "band gap", "method": {"name": "HSE06, without phonons or spin–orbit coupling, but for the values that name the coupling", "program": "dft", "known_error": "In our tests on crystals of molecules or rare-gas atoms, HSE06's gap was 2 to 4.6 eV narrower than our G₀W₀'s and 3.8 narrower than one measured band gap, though 0.3 above one edge of absorption."}, "values": {"band_gap_eV": 4.99, "gap_type": "direct", "valence_top_at": "Γ", "conduction_bottom_at": "Γ", "least_direct_gap_eV": 4.99, "band_gap_with_spin_orbit_eV": 4.99}, "structure": {"cell": {"a": 7.318, "b": 5.9, "c": 14.353}, "sites": [["N", "4c", 0.1794, 0.25, 0.0044], ["N", "4c", 0.1796, 0.25, 0.3125], ["H", "4c", 0.0927, 0.25, 0.0603], ["H", "4c", 0.2094, 0.25, 0.3829], ["H", "4c", 0.2985, 0.25, 0.2759], ["H", "4c", 0.3103, 0.25, 0.029], ["H", "8d", 0.1549, 0.1091, 0.9647], ["H", "8d", 0.1039, 0.1089, 0.2979], ["S", "4c", 0.1803, 0.25, 0.5915], ["S", "4c", 0.4126, 0.25, 0.6923], ["O", "4c", 0.2746, 0.25, 0.4999], ["O", "8d", -0.009, 0.5389, 0.1601], ["O", "8d", 0.0756, 0.0417, 0.6077]], "relaxed_in": "r²SCAN+rVV10", "starting_structure": "a measured one from the Crystallography Open Database"}, "ground_state": {"method": "r²SCAN+rVV10", "program": "dft", "energy_above_hull_meV_per_atom": 77, "band_gap_eV": 3.98, "magnetic_order": "none"}, "notes_on_the_results": {"notes": ["Spin–orbit coupling doesn't change the gap in r²SCAN on this structure, and so is taken not to change HSE06's.", "The remaining notes are on the crystal's structure and ground state.", "Its volume ends 5% smaller than in the measured structure from which it began. The calculation leaves out thermal and zero-point expansion."]}, "run_times": {"this_property": ["HSE06 single point with band energies (68 atoms, 8 k-points, bands at 4 k-points): 40 s on 16 vCPUs (Intel Xeon).", "r²SCAN single point, 2 runs (68 atoms): 5 s (18 k-points) and 15 s (60 k-points) on 16 vCPUs.", "r²SCAN single point with band energies, 2 runs (68 atoms, 18 k-points): 13 s (bands at 8 k-points) and 23 s (bands at 36 k-points) on 16 vCPUs (Intel Xeon).", "r²SCAN+SOC single point with band energies (68 atoms, 18 k-points, with a search for the band edges over many further k-points): 56 s on 16 vCPUs (Intel Xeon).", "Together these used 41 vCPU-minutes.", "Of these, the runs added for a study of the band edges with spin–orbit coupling (methods run: r²SCAN, r²SCAN+SOC) used 30 vCPU-minutes.", "A calculation may also rest on runs that weren't added for it."]}}